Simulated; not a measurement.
{"formula": "Na2ZnGeO4", "space_group": "Pc", "property": "phonon spectrum", "method": {"name": "harmonic phonons by finite displacements in r²SCAN", "program": "The DFT code for the forces and phonopy 4.13 for the dynamical matrices, with our own scripts for the force constants, their interpolation and the sums", "known_error": "In our tests of r²SCAN on insulators without moments, the highest optical frequency at Γ, without any longitudinal shift, was typically 1.3% from the measured one (91 crystals) and the entropy at 298 K 1.2% (62), with nine in ten within about 6 and 4%, but one soft polar mode was 30% too low. Those tests had phonopy's usual interpolation, and not this one, which hasn't been tested against measurement. It's least sure for the softest sound waves, which it can make too stiff or too soft, and so for the displacements, above all in layers, chains or molecules."}, "notes": ["The force constants are from frozen waves at 8 distinct wavevectors, on a superlattice that is at least 10 Å across.", "The LO–TO splitting is from Born charges and ε∞ found by perturbation theory with r²SCAN.", "The optical frequencies at Γ are without the shift of the longitudinal modes.", "The sums over the modes are given whether or not the crystal survives to each temperature, and leave out anharmonicity and thermal expansion.", "An instability between the calculated wavevectors could be missed, as could a weak one to a uniform strain.", "The Debye temperature is that of a Debye spectrum with the same mean frequency, and can lie far from the usual one, which rests on the sound waves.", "Wavevectors q are in the reciprocal axes of the conventional cell.", "The remaining notes are on the crystal's structure and ground state.", "The gap in r²SCAN is typically 20 to 30% too narrow, by our tests."], "values": {"has_imaginary_modes": false, "highest_frequency_cm-1": 796, "optical_frequencies_at_gamma_cm-1": [99, 101, 109, 133, 141, 154, 157, 161, 176, 176, 190, 195, 204, 207, 212, 229, 236, 242, 249, 252, 267, 277, 285, 301, 301, 312, 331, 347, 358, 386, 404, 436, 438, 449, 459, 470, 510, 699, 710, 711, 722, 722, 757, 766, 776], "highest_longitudinal_frequency_at_gamma_cm-1": 796, "frequencies_at_zone_boundary_cm-1": {"q = (1/2, 0, 0)": [61, 65, 77, 81, 96, 96, 117, 123, 133, 146, 158, 169, 175, 180, 194, 207, 211, 220, 231, 234, 247, 250, 261, 264, 279, 280, 297, 308, 322, 338, 351, 361, 393, 402, 443, 447, 473, 474, 491, 504, 702, 704, 716, 726, 766, 766, 773, 782], "q = (1/2, 0, 1/2)": [66, 66, 79, 79, 93, 93, 100, 100, 135, 135, 153, 153, 183, 183, 189, 189, 198, 198, 253, 253, 258, 258, 277, 277, 282, 282, 301, 301, 328, 328, 359, 359, 398, 398, 450, 450, 470, 470, 491, 491, 705, 705, 719, 719, 765, 765, 778, 778], "q = (0, 1/2, 0)": [66, 73, 73, 77, 86, 105, 122, 130, 151, 152, 154, 167, 178, 182, 191, 201, 201, 208, 231, 237, 251, 257, 258, 264, 282, 286, 300, 305, 320, 325, 363, 372, 397, 405, 443, 447, 461, 467, 488, 496, 705, 711, 721, 722, 754, 761, 773, 792], "q = (0, 1/2, 1/2)": [68, 68, 81, 81, 111, 111, 133, 133, 151, 151, 168, 168, 185, 185, 205, 205, 216, 216, 229, 229, 235, 235, 250, 250, 280, 280, 303, 303, 323, 323, 360, 360, 400, 400, 443, 443, 465, 465, 499, 499, 707, 707, 720, 720, 759, 759, 783, 783], "q = (0, 0, 1/2)": [74, 74, 75, 75, 114, 114, 135, 135, 162, 162, 174, 174, 190, 190, 192, 192, 218, 218, 225, 225, 238, 238, 252, 252, 277, 277, 303, 303, 325, 325, 354, 354, 398, 398, 437, 437, 457, 457, 519, 519, 704, 704, 720, 720, 760, 760, 783, 783], "q = (1/2, 1/2, 1/2)": [77, 77, 82, 82, 112, 112, 124, 124, 128, 128, 146, 146, 161, 161, 166, 166, 204, 204, 224, 224, 261, 261, 269, 269, 286, 286, 313, 313, 339, 339, 369, 369, 407, 407, 455, 455, 467, 467, 485, 485, 709, 709, 718, 718, 767, 767, 779, 779], "q = (1/2, 1/2, 0)": [82, 88, 92, 96, 101, 115, 121, 122, 131, 134, 150, 151, 162, 170, 177, 182, 203, 206, 222, 236, 253, 256, 258, 265, 276, 283, 311, 314, 328, 345, 354, 372, 402, 405, 452, 457, 467, 470, 486, 497, 707, 716, 717, 721, 765, 768, 773, 780]}, "dispersion_cm-1": {"(ζ, 0, 0)": {"ζ = 0": [0, 0, 0, 99, 101, 109, 133, 141, 154, 157, 161, 176, 176, 192, 195, 204, 207, 216, 229, 240, 245, 252, 263, 267, 277, 287, 301, 309, 312, 331, 347, 365, 386, 410, 438, 445, 454, 459, 505, 510, 702, 710, 721, 722, 757, 765, 776, 784], "ζ = 1/4*": [52, 55, 88, 93, 103, 105, 114, 126, 140, 150, 151, 157, 177, 181, 190, 200, 212, 222, 236, 245, 246, 257, 262, 263, 277, 284, 299, 308, 317, 335, 348, 362, 391, 406, 440, 445, 462, 464, 500, 510, 703, 706, 720, 724, 761, 766, 778, 779], "ζ = 1/2": [61, 65, 77, 81, 96, 96, 117, 123, 133, 146, 158, 169, 175, 180, 194, 207, 211, 220, 231, 234, 247, 250, 261, 264, 279, 280, 297, 308, 322, 338, 351, 361, 393, 402, 443, 447, 473, 474, 491, 504, 702, 704, 716, 726, 766, 766, 773, 782]}, "(0, ζ, 0)": {"ζ = 0": [0, 0, 0, 99, 101, 109, 133, 141, 154, 157, 161, 176, 176, 190, 195, 204, 212, 214, 230, 236, 242, 249, 257, 272, 284, 285, 301, 302, 312, 333, 358, 364, 404, 407, 436, 449, 457, 470, 470, 511, 699, 711, 722, 722, 757, 765, 766, 796], "ζ = 1/4*": [37, 48, 71, 98, 104, 115, 121, 132, 137, 153, 161, 163, 167, 183, 193, 204, 215, 224, 228, 238, 246, 254, 260, 266, 282, 288, 300, 303, 315, 328, 361, 368, 400, 407, 439, 448, 459, 467, 478, 506, 703, 711, 721, 722, 756, 762, 770, 794], "ζ = 1/2": [66, 73, 73, 77, 86, 105, 122, 130, 151, 152, 154, 167, 178, 182, 191, 201, 201, 208, 231, 237, 251, 257, 258, 264, 282, 286, 300, 305, 320, 325, 363, 372, 397, 405, 443, 447, 461, 467, 488, 496, 705, 711, 721, 722, 754, 761, 773, 792]}, "(0, 0, ζ)": {"ζ = 0": [0, 0, 0, 99, 101, 109, 133, 141, 155, 157, 161, 176, 176, 190, 195, 204, 207, 212, 229, 236, 242, 252, 265, 267, 277, 288, 301, 302, 314, 331, 347, 359, 386, 404, 436, 438, 455, 459, 510, 525, 700, 710, 717, 722, 757, 762, 776, 789], "ζ = 1/4*": [39, 39, 64, 99, 100, 121, 127, 138, 153, 164, 170, 174, 178, 186, 194, 202, 212, 217, 225, 235, 240, 247, 252, 264, 275, 284, 302, 303, 319, 329, 349, 358, 390, 403, 436, 438, 456, 458, 513, 524, 701, 708, 718, 722, 758, 762, 778, 787], "ζ = 1/2": [74, 74, 75, 75, 114, 114, 135, 135, 162, 162, 174, 174, 190, 190, 192, 192, 218, 218, 225, 225, 238, 238, 252, 252, 277, 277, 303, 303, 325, 325, 354, 354, 398, 398, 437, 437, 457, 457, 519, 519, 704, 704, 720, 720, 760, 760, 783, 783]}}, "density_of_states": {"bin_width_cm-1": 40, "percent_of_modes": [0, 5, 9, 9, 11, 7, 10, 8, 6, 4, 3, 8, 4, 0, 0, 0, 0, 6, 3, 7]}, "mean_frequency_cm-1": 336, "mean_frequency_by_element_cm-1": {"Na": 208, "Zn": 187, "Ge": 296, "O": 447}, "debye_temperature_of_the_mean_frequency_K": 644, "widest_gap_cm-1": 174, "branch_groups": [{"branches": 26, "range_cm-1": [0, 288], "kinetic_energy_percent": {"Na": 42, "O": 23, "Zn": 20, "Ge": 15}}, {"branches": 6, "range_cm-1": [296, 373], "kinetic_energy_percent": {"O": 70, "Na": 16}}, {"branches": 2, "range_cm-1": [386, 411], "kinetic_energy_percent": {"O": 86}}, {"branches": 6, "range_cm-1": [436, 525], "kinetic_energy_percent": {"O": 85}}, {"branches": 4, "range_cm-1": [699, 728], "kinetic_energy_percent": {"O": 84, "Ge": 16}}, {"branches": 4, "range_cm-1": [754, 796], "kinetic_energy_percent": {"O": 91}}], "zero_point_energy_meV_per_atom": 62.4, "vibrational_free_energy_meV_per_atom": {"50 K": 62, "100 K": 60, "200 K": 50, "298 K": 31, "600 K": -62, "1000 K": -242}, "vibrational_entropy_J_per_K_mol_atoms": {"50 K": 1.6, "100 K": 5.7, "200 K": 14.5, "298 K": 21.6, "600 K": 36.8, "1000 K": 49.0}, "isochoric_heat_capacity_J_per_K_mol_atoms": {"50 K": 3.5, "100 K": 9.1, "200 K": 16.1, "298 K": 19.6, "600 K": 23.2, "1000 K": 24.3}, "isochoric_specific_heat_at_298_K_J_per_g_K": 0.631, "mean_on_site_force_constant_N_per_m": {"Na": 66, "Zn": 184, "Ge": 587, "O": 234}, "rms_displacement_along_one_axis_at_298_K_Å": {"Na": 0.119, "Zn": 0.091, "Ge": 0.079, "O": 0.103}, "rms_displacement_along_one_axis_at_0_K_Å": {"Na": 0.065, "Zn": 0.043, "Ge": 0.037, "O": 0.06}, "rms_displacement_by_axis_at_298_K_Å": {"Na": {"a": 0.129, "b": 0.122, "c": 0.114}, "Zn": {"a": 0.093, "b": 0.092, "c": 0.092}, "Ge": {"a": 0.081, "b": 0.08, "c": 0.078}, "O": {"a": 0.107, "b": 0.107, "c": 0.099}}}, "structure": {"cell": {"a": 5.314, "b": 5.573, "c": 8.9, "beta": 126.57}, "sites": [["Na", "2a", 0, 0.1793, 0], ["Na", "2a", 0.2526, 0.3197, 0.7552], ["Zn", "2a", 0.5157, 0.1864, 0.5054], ["Ge", "2a", 0.7675, 0.3157, 0.2527], ["O", "2a", 0.1222, 0.2939, 0.2784], ["O", "2a", 0.4788, 0.1544, 0.0501], ["O", "2a", 0.658, 0.3795, 0.7268], ["O", "2a", 0.8331, 0.206, 0.4584]], "relaxed_in": "r²SCAN", "starting_structure": "a measured one from the Crystallography Open Database"}, "ground_state": {"method": "r²SCAN", "program": "dft", "energy_above_hull_meV_per_atom": 0, "magnetic_order": "none"}, "notes_on_the_results": {"notes": ["For the interpolation, each force constant, apart from the dipoles' part, which is summed by Ewald's method, is shared among its pair's periodic images, with weights that fall as the seventh power of their distance, and the shares are then adjusted to meet Born and Huang's conditions of rotational invariance and zero stress. That leaves the modes at the superlattice's own wavevectors as they were calculated.", "The zone's boundary is listed only where a wave doubles the cell. The softest mode there has 39% of its kinetic energy on O, 37% on Na and 21% on Zn.", "The dispersion's lines are in the reciprocal axes of the conventional cell, and run from Γ up to the wave that doubles the primitive cell. A point with * is interpolated, which is least sure for the lowest branches, and can make a real mode imaginary, or an imaginary one real. At ζ = 0 the longitudinal modes have their shift for that direction."]}, "run_times": {"this_property": ["r²SCAN single point (16 atoms, 96 k-points): 25 s on 4 vCPUs (AMD EPYC).", "r²SCAN single point, 218 runs: from 7 s (16 atoms, 96 k-points) to 26 s (32 atoms, 48 k-points) on 16 vCPUs, summing to 57 min.", "r²SCAN DFPT permittivity and Born charges with their ground state (16 atoms, 48 k-points, further k-points of its own for the field's response): 74 s on 4 vCPUs (Intel Xeon Platinum 8488C).", "phonopy, phonon spectrum and thermal properties from given force constants (16 atoms): 6 s on 4 vCPUs (AMD EPYC).", "phonopy, phonon spectrum and thermal properties from given force constants (16 atoms): 35 s on 1 vCPU (Intel Xeon).", "phonopy, phonon density of states from given force constants (16 atoms): 12 s on 1 vCPU (Intel Xeon).", "phonopy, phonon dispersion from given force constants (16 atoms): 1 s on 1 vCPU (Intel Xeon).", "Together these used 15 vCPU-hours."]}}